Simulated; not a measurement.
{"formula": "LiCoAsO4", "space_group": "Pnma", "property": "infrared spectrum", "method": {"name": "r²SCAN+U (U = 2.3 eV on Co), from the harmonic vibrations at Γ and the Born charges, with those charges from Berry phases, and with the electronic permittivity in HSE06", "program": "dft", "known_error": "In our tests of r²SCAN on 200 measured infrared and Raman lines of 41 crystals, half of the frequencies were within 1.6% and nine in ten within 7%, soft ones worst, but no intensity was compared with a measurement; none of those tests was on a magnet."}, "notes": ["In our tests HSE06's electronic permittivity was 5% below the measured one in MnO, and 7 to 25% below PBEsol+U's in four oxides.", "By symmetry, the optical modes are 11Ag + 7B1g + 11B2g + 7B3g, seen in Raman spectra alone; 13B1u + 9B2u + 13B3u, seen in infrared spectra alone; and 10Au, seen in neither.", "Only a few kinds of bond are examined in naming a mode's motion, so it may also stretch others.", "The lines are at their harmonic, transverse frequencies. Stability away from Γ wasn't calculated. Intensities are areas, averaged over directions and for a mole of the formula as it's written. A relative one has the largest as 100, and is null where symmetry forbids the line. Brackets give the direction of the field that is absorbed. Only the main shares of the kinetic energy are given.", "The remaining notes are on the crystal's structure and ground state.", "In our tests on oxides, the gap in r²SCAN with a U missed measured ones by 0.5 eV on average, and was about as often too wide as too narrow.", "r²SCAN+U can choose the wrong magnetic order, or give one to a crystal that really has none."], "structure": {"cell": {"a": 10.439, "b": 5.99, "c": 4.89}, "sites": [["Li", "4a", 0, 0, 0], ["Co", "4c", 0.2224, 0.25, 0.4888], ["As", "4c", 0.4053, 0.25, 0.932], ["O", "4c", 0.0534, 0.25, 0.71], ["O", "4c", 0.4044, 0.25, 0.2741], ["O", "8d", 0.1701, 0.5312, 0.2752]], "relaxed_in": "r²SCAN+U (U = 2.3 eV on Co)", "starting_structure": "a calculated one from the Materials Project"}, "values": {"infrared_active_lines": 35, "strongest_line_cm-1": 746, "its_intensity_km_per_mol": 564, "total_intensity_km_per_mol": 3545, "highest_polar_longitudinal_frequency_cm-1": 907, "lines": [{"frequency_cm-1": 76, "symmetry": "Au", "relative_intensity": null, "raman_active": false, "kinetic_energy": "As 43%, O 28%, Co 17%", "motion": "shifts AsO₄ groups"}, {"frequency_cm-1": 90, "symmetry": "Ag", "relative_intensity": null, "raman_active": true, "kinetic_energy": "Co 40%, O 31%, As 29%"}, {"frequency_cm-1": 97, "symmetry": "B3g", "relative_intensity": null, "raman_active": true, "kinetic_energy": "Co 42%, O 40%, As 17%"}, {"frequency_cm-1": 119, "symmetry": "B3u (∥ a)", "relative_intensity": 0, "raman_active": false, "kinetic_energy": "As 57%, O 34%", "motion": "shifts AsO₄ groups"}, {"frequency_cm-1": 123, "symmetry": "B1g", "relative_intensity": null, "raman_active": true, "kinetic_energy": "As 48%, Co 29%, O 23%", "motion": "shifts AsO₄ groups"}, {"frequency_cm-1": 131, "symmetry": "B2u (∥ b)", "relative_intensity": 0, "raman_active": false, "kinetic_energy": "Li 86%"}, {"frequency_cm-1": 134, "symmetry": "B1g", "relative_intensity": null, "raman_active": true, "kinetic_energy": "O 99%", "motion": "turns AsO₄ groups"}, {"frequency_cm-1": 139, "symmetry": "Ag", "relative_intensity": null, "raman_active": true, "kinetic_energy": "As 42%, Co 37%, O 21%", "motion": "shifts AsO₄ groups"}, {"frequency_cm-1": 139, "symmetry": "B3g", "relative_intensity": null, "raman_active": true, "kinetic_energy": "O 73%, As 23%", "motion": "turns AsO₄ groups"}, {"frequency_cm-1": 140, "symmetry": "B2g", "relative_intensity": null, "raman_active": true, "kinetic_energy": "As 48%, O 32%, Co 20%", "motion": "shifts AsO₄ groups"}, {"frequency_cm-1": 142, "symmetry": "B2g", "relative_intensity": null, "raman_active": true, "kinetic_energy": "Co 38%, As 37%, O 24%", "motion": "shifts AsO₄ groups"}, {"frequency_cm-1": 145, "symmetry": "Au", "relative_intensity": null, "raman_active": false, "kinetic_energy": "Li 80%"}, {"frequency_cm-1": 161, "symmetry": "B1u (∥ c)", "relative_intensity": 0, "raman_active": false, "kinetic_energy": "Co 47%, As 32%, O 16%"}, {"frequency_cm-1": 172, "symmetry": "B1u (∥ c)", "relative_intensity": 0, "raman_active": false, "kinetic_energy": "Co 35%, As 30%, O 27%"}, {"frequency_cm-1": 177, "symmetry": "Au", "relative_intensity": null, "raman_active": false, "kinetic_energy": "O 68%, Co 25%", "motion": "turns AsO₄ groups"}, {"frequency_cm-1": 183, "symmetry": "B3u (∥ a)", "relative_intensity": 4, "raman_active": false, "kinetic_energy": "Co 83%"}, {"frequency_cm-1": 190, "symmetry": "B3u (∥ a)", "relative_intensity": 30, "raman_active": false, "kinetic_energy": "Li 59%, Co 16%"}, {"frequency_cm-1": 193, "symmetry": "B2u (∥ b)", "relative_intensity": 6, "raman_active": false, "kinetic_energy": "O 71%, Co 22%", "motion": "turns AsO₄ groups"}, {"frequency_cm-1": 198, "symmetry": "Ag", "relative_intensity": null, "raman_active": true, "kinetic_energy": "Co 55%, O 24%, As 21%"}, {"frequency_cm-1": 202, "symmetry": "Au", "relative_intensity": null, "raman_active": false, "kinetic_energy": "O 68%, Co 25%"}, {"frequency_cm-1": 210, "symmetry": "B2g", "relative_intensity": null, "raman_active": true, "kinetic_energy": "Co 53%, O 25%, As 22%"}, {"frequency_cm-1": 215, "symmetry": "B1g", "relative_intensity": null, "raman_active": true, "kinetic_energy": "Co 47%, O 36%, As 17%"}, {"frequency_cm-1": 216, "symmetry": "B2u (∥ b)", "relative_intensity": 6, "raman_active": false, "kinetic_energy": "Co 38%, O 35%, As 20%"}, {"frequency_cm-1": 216, "symmetry": "B1u (∥ c)", "relative_intensity": 2, "raman_active": false, "kinetic_energy": "Co 43%, Li 23%, O 18%"}, {"frequency_cm-1": 221, "symmetry": "Ag", "relative_intensity": null, "raman_active": true, "kinetic_energy": "Co 52%, As 33%, O 16%"}, {"frequency_cm-1": 224, "symmetry": "B3g", "relative_intensity": null, "raman_active": true, "kinetic_energy": "Co 45%, O 29%, As 27%"}, {"frequency_cm-1": 233, "symmetry": "B1u (∥ c)", "relative_intensity": 0, "raman_active": false, "kinetic_energy": "Li 52%, Co 30%"}, {"frequency_cm-1": 248, "symmetry": "B2g", "relative_intensity": null, "raman_active": true, "kinetic_energy": "Co 63%, As 24%"}, {"frequency_cm-1": 258, "symmetry": "B3u (∥ a)", "relative_intensity": 14, "raman_active": false, "kinetic_energy": "Co 51%, O 29%", "motion": "stretches Co–O"}, {"frequency_cm-1": 260, "symmetry": "Ag", "relative_intensity": null, "raman_active": true, "kinetic_energy": "O 91%", "motion": "turns AsO₄ groups"}, {"frequency_cm-1": 264, "symmetry": "Au", "relative_intensity": null, "raman_active": false, "kinetic_energy": "Li 81%, O 16%"}, {"frequency_cm-1": 266, "symmetry": "B2u (∥ b)", "relative_intensity": 0, "raman_active": false, "kinetic_energy": "Li 87%"}, {"frequency_cm-1": 267, "symmetry": "B3g", "relative_intensity": null, "raman_active": true, "kinetic_energy": "O 99%"}, {"frequency_cm-1": 274, "symmetry": "B1u (∥ c)", "relative_intensity": 12, "raman_active": false, "kinetic_energy": "O 63%, Li 33%"}, {"frequency_cm-1": 280, "symmetry": "B1g", "relative_intensity": null, "raman_active": true, "kinetic_energy": "O 90%", "motion": "turns AsO₄ groups"}, {"frequency_cm-1": 291, "symmetry": "B2g", "relative_intensity": null, "raman_active": true, "kinetic_energy": "O 88%", "motion": "turns AsO₄ groups"}, {"frequency_cm-1": 307, "symmetry": "B3u (∥ a)", "relative_intensity": 10, "raman_active": false, "kinetic_energy": "O 56%, Li 31%"}, {"frequency_cm-1": 319, "symmetry": "Au", "relative_intensity": null, "raman_active": false, "kinetic_energy": "O 64%, Co 24%", "motion": "turns AsO₄ groups"}, {"frequency_cm-1": 323, "symmetry": "B2u (∥ b)", "relative_intensity": 9, "raman_active": false, "kinetic_energy": "O 88%", "motion": "turns AsO₄ groups"}, {"frequency_cm-1": 335, "symmetry": "B1g", "relative_intensity": null, "raman_active": true, "kinetic_energy": "O 88%", "motion": "bends AsO₄ groups"}, {"frequency_cm-1": 337, "symmetry": "Au", "relative_intensity": null, "raman_active": false, "kinetic_energy": "O 58%, Li 34%", "motion": "bends AsO₄ groups"}, {"frequency_cm-1": 337, "symmetry": "B2u (∥ b)", "relative_intensity": 57, "raman_active": false, "kinetic_energy": "O 60%, Li 26%", "motion": "bends AsO₄ groups"}, {"frequency_cm-1": 347, "symmetry": "B3u (∥ a)", "relative_intensity": 2, "raman_active": false, "kinetic_energy": "Li 62%, O 37%"}, {"frequency_cm-1": 357, "symmetry": "B1u (∥ c)", "relative_intensity": 75, "raman_active": false, "kinetic_energy": "Li 55%, O 36%"}, {"frequency_cm-1": 363, "symmetry": "Au", "relative_intensity": null, "raman_active": false, "kinetic_energy": "O 87%", "motion": "bends AsO₄ groups"}, {"frequency_cm-1": 374, "symmetry": "B2g", "relative_intensity": null, "raman_active": true, "kinetic_energy": "O 94%", "motion": "bends AsO₄ groups"}, {"frequency_cm-1": 376, "symmetry": "B3u (∥ a)", "relative_intensity": 46, "raman_active": false, "kinetic_energy": "O 63%, As 18%, Li 18%", "motion": "bends AsO₄ groups"}, {"frequency_cm-1": 386, "symmetry": "Ag", "relative_intensity": null, "raman_active": true, "kinetic_energy": "O 91%", "motion": "bends AsO₄ groups"}, {"frequency_cm-1": 391, "symmetry": "B3g", "relative_intensity": null, "raman_active": true, "kinetic_energy": "O 89%", "motion": "stretches Co–O"}, {"frequency_cm-1": 394, "symmetry": "B2u (∥ b)", "relative_intensity": 6, "raman_active": false, "kinetic_energy": "Li 50%, O 42%"}, {"frequency_cm-1": 411, "symmetry": "Au", "relative_intensity": null, "raman_active": false, "kinetic_energy": "Li 68%, O 22%"}, {"frequency_cm-1": 415, "symmetry": "B1u (∥ c)", "relative_intensity": 2, "raman_active": false, "kinetic_energy": "O 64%, Li 34%", "motion": "bends AsO₄ groups"}, {"frequency_cm-1": 417, "symmetry": "B2u (∥ b)", "relative_intensity": 27, "raman_active": false, "kinetic_energy": "O 68%, Li 28%", "motion": "stretches Co–O"}, {"frequency_cm-1": 423, "symmetry": "B3u (∥ a)", "relative_intensity": 0, "raman_active": false, "kinetic_energy": "Li 57%, O 38%"}, {"frequency_cm-1": 425, "symmetry": "B1u (∥ c)", "relative_intensity": 2, "raman_active": false, "kinetic_energy": "O 69%, Li 24%", "motion": "bends AsO₄ groups"}, {"frequency_cm-1": 429, "symmetry": "Ag", "relative_intensity": null, "raman_active": true, "kinetic_energy": "O 82%, As 16%", "motion": "bends AsO₄ groups"}, {"frequency_cm-1": 436, "symmetry": "B3g", "relative_intensity": null, "raman_active": true, "kinetic_energy": "O 88%", "motion": "bends AsO₄ groups"}, {"frequency_cm-1": 440, "symmetry": "B1g", "relative_intensity": null, "raman_active": true, "kinetic_energy": "O 82%", "motion": "bends AsO₄ groups"}, {"frequency_cm-1": 450, "symmetry": "B1u (∥ c)", "relative_intensity": 32, "raman_active": false, "kinetic_energy": "O 72%, Li 19%", "motion": "bends AsO₄ groups"}, {"frequency_cm-1": 462, "symmetry": "B2g", "relative_intensity": null, "raman_active": true, "kinetic_energy": "O 77%", "motion": "bends AsO₄ groups"}, {"frequency_cm-1": 468, "symmetry": "B3u (∥ a)", "relative_intensity": 0, "raman_active": false, "kinetic_energy": "O 74%, Li 20%", "motion": "bends AsO₄ groups"}, {"frequency_cm-1": 491, "symmetry": "Ag", "relative_intensity": null, "raman_active": true, "kinetic_energy": "O 82%, As 17%", "motion": "bends AsO₄ groups"}, {"frequency_cm-1": 511, "symmetry": "B1u (∥ c)", "relative_intensity": 10, "raman_active": false, "kinetic_energy": "O 42%, Li 41%, As 15%"}, {"frequency_cm-1": 520, "symmetry": "B2g", "relative_intensity": null, "raman_active": true, "kinetic_energy": "O 85%", "motion": "bends AsO₄ groups"}, {"frequency_cm-1": 525, "symmetry": "B3u (∥ a)", "relative_intensity": 10, "raman_active": false, "kinetic_energy": "O 56%, Li 23%, As 17%", "motion": "bends AsO₄ groups"}, {"frequency_cm-1": 746, "symmetry": "B2u (∥ b)", "relative_intensity": 100, "raman_active": false, "kinetic_energy": "O 83%, As 17%", "motion": "stretches As–O antisymmetrically"}, {"frequency_cm-1": 748, "symmetry": "B3g", "relative_intensity": null, "raman_active": true, "kinetic_energy": "O 82%, As 18%", "motion": "stretches As–O antisymmetrically"}, {"frequency_cm-1": 765, "symmetry": "Au", "relative_intensity": null, "raman_active": false, "kinetic_energy": "O 81%, As 19%", "motion": "stretches As–O antisymmetrically"}, {"frequency_cm-1": 768, "symmetry": "B1g", "relative_intensity": null, "raman_active": true, "kinetic_energy": "O 80%, As 19%", "motion": "stretches As–O antisymmetrically"}, {"frequency_cm-1": 783, "symmetry": "Ag", "relative_intensity": null, "raman_active": true, "kinetic_energy": "O 82%, As 18%", "motion": "stretches As–O antisymmetrically"}, {"frequency_cm-1": 788, "symmetry": "B2g", "relative_intensity": null, "raman_active": true, "kinetic_energy": "O 83%, As 16%", "motion": "stretches As–O antisymmetrically"}, {"frequency_cm-1": 798, "symmetry": "B3u (∥ a)", "relative_intensity": 40, "raman_active": false, "kinetic_energy": "O 91%", "motion": "stretches As–O"}, {"frequency_cm-1": 804, "symmetry": "B1u (∥ c)", "relative_intensity": 0, "raman_active": false, "kinetic_energy": "O 99%", "motion": "stretches As–O symmetrically"}, {"frequency_cm-1": 809, "symmetry": "Ag", "relative_intensity": null, "raman_active": true, "kinetic_energy": "O 99%", "motion": "stretches As–O symmetrically"}, {"frequency_cm-1": 811, "symmetry": "B2g", "relative_intensity": null, "raman_active": true, "kinetic_energy": "O 97%", "motion": "stretches As–O"}, {"frequency_cm-1": 812, "symmetry": "B3u (∥ a)", "relative_intensity": 52, "raman_active": false, "kinetic_energy": "O 90%", "motion": "stretches As–O"}, {"frequency_cm-1": 840, "symmetry": "B1u (∥ c)", "relative_intensity": 66, "raman_active": false, "kinetic_energy": "O 80%, As 20%", "motion": "stretches As–O antisymmetrically"}, {"frequency_cm-1": 844, "symmetry": "Ag", "relative_intensity": null, "raman_active": true, "kinetic_energy": "O 81%, As 19%", "motion": "stretches As–O antisymmetrically"}, {"frequency_cm-1": 855, "symmetry": "B2g", "relative_intensity": null, "raman_active": true, "kinetic_energy": "O 81%, As 19%", "motion": "stretches As–O antisymmetrically"}, {"frequency_cm-1": 856, "symmetry": "B3u (∥ a)", "relative_intensity": 1, "raman_active": false, "kinetic_energy": "O 79%, As 21%", "motion": "stretches As–O antisymmetrically"}, {"frequency_cm-1": 882, "symmetry": "B1u (∥ c)", "relative_intensity": 4, "raman_active": false, "kinetic_energy": "O 78%, As 19%", "motion": "stretches As–O antisymmetrically"}]}, "ground_state": {"method": "r²SCAN+U", "program": "dft", "energy_above_hull_meV_per_atom": 6, "magnetic_order": "antiferromagnetic"}, "notes_on_the_results": {"notes": ["The Born charges, as means over directions and each element's atoms, are 1.13 for Li, 2.30 for Co, 3.37 for As and −1.70 for O. A line's dipole needn't follow from the mean Born charges, since their principal values run from 0.81 to 1.35 for Li and from −2.39 to −1.17 for O."]}, "run_times": {"this_property": ["r²SCAN+U finite-difference Γ-point phonons with their ground state (28 atoms, 48 k-points, spin-polarised): 41 min on 16 vCPUs (Intel Xeon).", "r²SCAN+U single point with Berry-phase polarisation, 26 runs (28 atoms, 90 k-points, spin-polarised): 17 s to 2.2 min each on 16 vCPUs, summing to 24 min.", "HSE06 single point (28 atoms, 18 k-points, spin-polarised): 3.4 min on 16 vCPUs (AMD EPYC).", "HSE06 DFPT permittivity and Born charges with their ground state (28 atoms, 18 k-points, further k-points of its own for the field's response, spin-polarised): 10 min on 32 vCPUs (Intel Xeon).", "Together these used 24 vCPU-hours."]}}